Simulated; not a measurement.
{"formula": "Ba2AgScO4", "space_group": "P4/mmm", "property": "phonon spectrum", "method": {"name": "harmonic phonons by finite displacements in r²SCAN", "program": "The DFT code for the forces and phonopy 4.13 for the interpolation, with our own scripts for the force constants and sums", "known_error": "In our tests of r²SCAN on insulators without moments, the highest optical frequency at Γ, without any longitudinal shift, was typically 1.3% from the measured one (91 crystals) and the entropy at 298 K 1.2% (62), with nine in ten within about 6 and 4%, but one soft polar mode was 30% too low."}, "notes": ["The force constants are from frozen waves at 7 distinct wavevectors, on a superlattice that is at least 11 Å across.", "The LO–TO splitting is from Born charges and ε∞ found by perturbation theory with r²SCAN.", "The optical frequencies at Γ are without the shift of the longitudinal modes.", "The sums over the modes are given whether or not the crystal survives to each temperature, and leave out anharmonicity and thermal expansion.", "An instability between the calculated wavevectors could be missed, as could a weak one to a uniform strain.", "The Debye temperature is that of a Debye spectrum with the same mean frequency, and can lie far from the usual one, which rests on the sound waves.", "The dispersion's lines are in the reciprocal axes of the conventional cell, and run from Γ up to the wave that doubles the primitive cell. A point with * is interpolated, which is least sure for the lowest branches, and can make a real mode imaginary. At ζ = 0 the longitudinal modes have their shift for that direction.", "The remaining notes are on the crystal's structure and ground state.", "r²SCAN puts Cu's and Ag's filled d levels too high, so such a compound's gap is typically 0.8 to 1.5 eV too narrow, and can close."], "values": {"has_imaginary_modes": false, "highest_frequency_cm-1": 731, "optical_frequencies_at_gamma_cm-1": [79, 79, 82, 82, 139, 144, 162, 162, 168, 168, 202, 221, 221, 246, 293, 293, 350, 522, 522, 570, 609], "highest_longitudinal_frequency_at_gamma_cm-1": 645, "frequencies_at_zone_boundary_cm-1": {"Z": [24, 24, 71, 71, 84, 84, 86, 118, 125, 125, 175, 194, 206, 206, 213, 213, 246, 293, 293, 459, 522, 522, 604, 653], "R": [62, 69, 75, 78, 80, 99, 110, 126, 147, 148, 166, 210, 222, 232, 255, 284, 296, 298, 371, 462, 510, 545, 561, 689], "A": [64, 64, 91, 91, 100, 100, 100, 106, 120, 139, 172, 172, 176, 176, 222, 317, 317, 403, 403, 430, 525, 543, 544, 731], "X": [67, 74, 74, 75, 80, 93, 108, 114, 120, 142, 190, 192, 219, 249, 262, 270, 287, 298, 367, 462, 510, 554, 556, 680], "M": [71, 71, 88, 88, 93, 93, 93, 106, 125, 128, 131, 131, 207, 216, 216, 313, 313, 403, 403, 430, 525, 541, 550, 726]}, "dispersion_cm-1": {"(ζ, 0, 0)": {"ζ = 0": [0, 0, 0, 79, 79, 82, 93, 139, 144, 162, 168, 168, 202, 204, 221, 222, 246, 293, 350, 387, 522, 570, 600, 609], "ζ = 1/8*": [14, 31, 50, 78, 78, 82, 97, 132, 138, 161, 166, 172, 207, 220, 227, 228, 255, 294, 350, 394, 523, 568, 579, 637], "ζ = 1/4*": [38, 54, 72, 76, 78, 82, 111, 117, 130, 149, 177, 181, 214, 236, 243, 255, 267, 296, 355, 416, 520, 563, 563, 665], "ζ = 3/8*": [62, 68, 74, 75, 81, 83, 108, 116, 134, 136, 186, 189, 218, 246, 257, 270, 279, 297, 363, 446, 514, 556, 558, 678], "ζ = 1/2": [67, 74, 74, 75, 80, 93, 108, 114, 120, 142, 190, 192, 219, 249, 262, 270, 287, 298, 367, 462, 510, 554, 556, 680]}, "(ζ, ζ, 0)": {"ζ = 0": [0, 0, 0, 79, 79, 82, 93, 139, 144, 162, 168, 168, 202, 204, 221, 222, 246, 293, 350, 387, 522, 570, 600, 609], "ζ = 1/8*": [22, 42, 62, 75, 82, 83, 101, 128, 133, 152, 172, 172, 211, 222, 222, 244, 263, 305, 350, 401, 523, 566, 570, 652], "ζ = 1/4*": [55, 65, 76, 83, 85, 90, 110, 114, 120, 132, 168, 182, 213, 219, 238, 289, 305, 342, 344, 425, 525, 554, 559, 694], "ζ = 3/8*": [71, 74, 82, 90, 90, 92, 99, 115, 123, 129, 144, 149, 212, 213, 228, 307, 325, 369, 384, 436, 526, 545, 553, 719], "ζ = 1/2": [71, 71, 88, 88, 93, 93, 93, 106, 125, 128, 131, 131, 207, 216, 216, 313, 313, 403, 403, 430, 525, 541, 550, 726]}, "(0, 0, ζ)": {"ζ = 0": [0, 0, 0, 79, 79, 82, 82, 144, 151, 162, 162, 168, 168, 211, 221, 221, 246, 293, 293, 463, 522, 522, 609, 645], "ζ = 1/8*": [8, 8, 28, 78, 78, 83, 83, 140, 150, 150, 156, 179, 179, 210, 221, 221, 246, 293, 293, 462, 522, 522, 608, 646], "ζ = 1/4*": [15, 15, 55, 75, 75, 83, 83, 132, 138, 138, 163, 191, 191, 205, 219, 219, 246, 293, 293, 461, 522, 522, 606, 649], "ζ = 3/8*": [22, 22, 72, 72, 76, 84, 84, 124, 129, 129, 171, 198, 201, 201, 216, 216, 246, 293, 293, 460, 522, 522, 604, 652], "ζ = 1/2": [24, 24, 71, 71, 84, 84, 86, 118, 125, 125, 175, 194, 206, 206, 213, 213, 246, 293, 293, 459, 522, 522, 604, 653]}}, "density_of_states": {"bin_width_cm-1": 40, "percent_of_modes": [1, 14, 18, 11, 7, 12, 4, 6, 4, 3, 3, 2, 1, 9, 2, 0, 1, 3, 0]}, "mean_frequency_cm-1": 250, "mean_frequency_by_element_cm-1": {"Ag": 120, "Ba": 100, "Sc": 291, "O": 347}, "debye_temperature_of_the_mean_frequency_K": 479, "widest_gap_cm-1": 47, "branch_groups": [{"branches": 20, "range_cm-1": [0, 463], "kinetic_energy_percent": {"O": 41, "Ba": 30, "Sc": 14, "Ag": 14}}, {"branches": 4, "range_cm-1": [510, 731], "kinetic_energy_percent": {"O": 93}}], "zero_point_energy_meV_per_atom": 46.4, "vibrational_free_energy_meV_per_atom": {"50 K": 46, "100 K": 42, "200 K": 26, "298 K": 1, "600 K": -117, "1000 K": -331}, "vibrational_entropy_J_per_K_mol_atoms": {"50 K": 3.4, "100 K": 10.0, "200 K": 20.9, "298 K": 28.9, "600 K": 44.9, "1000 K": 57.3}, "isochoric_heat_capacity_J_per_K_mol_atoms": {"50 K": 6.5, "100 K": 12.6, "200 K": 18.7, "298 K": 21.4, "600 K": 23.9, "1000 K": 24.5}, "isochoric_specific_heat_at_298_K_J_per_g_K": 0.348, "mean_on_site_force_constant_N_per_m": {"Ag": 168, "Ba": 97, "Sc": 259, "O": 143}, "rms_displacement_along_one_axis_at_298_K_Å": {"Ag": 0.103, "Ba": 0.09, "Sc": 0.077, "O": 0.108}, "rms_displacement_along_one_axis_at_0_K_Å": {"Ag": 0.042, "Ba": 0.037, "Sc": 0.041, "O": 0.065}, "rms_displacement_by_axis_at_298_K_Å": {"Ag": {"c": 0.073, "perpendicular to c": 0.115}, "Ba": {"c": 0.082, "perpendicular to c": 0.093}, "Sc": {"c": 0.098, "perpendicular to c": 0.064}, "O": {"c": 0.098, "perpendicular to c": 0.112}}}, "structure": {"cell": {"a": 4.122, "c": 8.411}, "sites": [["Ag", "1a", 0, 0, 0], ["Ba", "2h", 0.5, 0.5, 0.2794], ["Sc", "1b", 0, 0, 0.5], ["O", "2e", 0, 0.5, 0.5], ["O", "2g", 0, 0, 0.2394]], "relaxed_in": "r²SCAN", "starting_structure": "a calculated one, made by putting other elements into a structure from the Materials Project or the Crystallography Open Database and relaxing it with the learned potential PET-OMat"}, "ground_state": {"method": "r²SCAN", "program": "dft", "energy_above_hull_meV_per_atom": 0, "magnetic_order": "none"}, "notes_on_the_results": {"notes": ["The zone's boundary is listed only where a wave doubles the cell. The softest mode there has 70% of its kinetic energy on Ba, 18% on O and 12% on Sc, and moves the atoms mostly perpendicular to c."]}, "run_times": {"this_property": ["r²SCAN single point, 11 runs (8 atoms, 256 k-points): 14 to 36 s each on 4 vCPUs (AMD EPYC), summing to 5.4 min.", "r²SCAN single point, 27 runs: from 18 s (16 atoms, 128 k-points) to 2.1 min (32 atoms, 64 k-points) on 16 vCPUs, summing to 17 min.", "r²SCAN DFPT permittivity and Born charges with their ground state (8 atoms, 100 k-points, further k-points of its own for the field's response): 30 s on 4 vCPUs (AMD EPYC).", "phonopy, phonon spectrum and thermal properties from given force constants (8 atoms): 2 s on 4 vCPUs (AMD EPYC).", "phonopy, phonon density of states from given force constants (8 atoms): 2 s on 4 vCPUs (AMD EPYC).", "phonopy, phonon dispersion from given force constants (8 atoms): 1 s on 4 vCPUs (AMD EPYC).", "Together these used 5.0 vCPU-hours."]}}